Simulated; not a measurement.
{"series": "On MgF₂(110), one Mg atom takes one acnac after another", "what_changes": "their number", "about": "These values are gathered from the members' own records, and the series may have further members that aren't given here. A pair of members is compared in the methods that have both. The methods disagree on it if two put it in opposite orders, each by more than any stated margin, and it's otherwise too close to tell if one is within that margin. Signs are counted likewise. A percentage is null where the mean size is within the margin. Agreement between methods doesn't show that they're right.", "quantities": [{"quantity": "the energy of the whole removal from this site, in eV", "methods_and_checks": ["A model of a step in thermal atomic layer etching. Materials and reagents are varied systematically, so this pair needn't be a known or workable etch. Each value is the energy of its equation's right side less the left, so a large positive one is a very unfavourable step. What isn't in square brackets is a gas. Each gas is the one written molecule, though some would condense or form dimers, as those of Al and Ga do strongly. Plane-wave PAW DFT, with no zero-point terms. Learned potentials proposed the structures, r²SCAN+rVV10 converged them, and any other method is a single point on those. RPBE has no dispersion term, so can put a state that dispersion binds, as it does a large adsorbed molecule, far too high. This sort missed our check against the temperatures at which chlorosilanes and TiCl₄ begin to etch fluoride powders, which tests only an order. Over 17 cases, the energy of an atom's whole removal from one flat face in r²SCAN+rVV10 put 28 of 38 like pairs (74%) in the measured order, where the mark was 75% and chance gives 50%. Those cases rest on seven slabs, and no other ligand or sort of surface was tested. With two or more ligands on the atom, one search alone can miss a far lower form. "], "members": [{"member": "1", "note": "[surface] + Hacnac → [vacancy] + MgF(acnac) + HF. In r²SCAN+rVV10 the vacancy can heal by 1.0 eV.", "r²SCAN+rVV10": 5.57, "HSE06-D3(BJ)": 5.28, "rev-vdW-DF2": 4.89, "RPBE": 3.91, "ωB97M-V": 5.31}, {"member": "2", "note": "[surface] + 2 Hacnac → [vacancy] + Mg(acnac)₂ + 2 HF. In r²SCAN+rVV10 the vacancy can heal by 1.0 eV.", "r²SCAN+rVV10": 5.24, "HSE06-D3(BJ)": 4.94, "rev-vdW-DF2": 4.68, "RPBE": 3.79, "ωB97M-V": 4.99}], "agreement": {"margin": 0.03, "all methods but RPBE": {"on_each_member's_sign": {"agree": 2, "disagree": 0}, "on_each_pair's_order": {"agree": 1, "disagree": 0}}, "all methods": {"on_each_member's_sign": {"agree": 2, "disagree": 0}, "on_each_pair's_order": {"agree": 1, "disagree": 0}}, "HSE06-D3(BJ) against r²SCAN+rVV10": {"on_each_member's_sign": {"agree": 2, "disagree": 0}, "on_each_pair's_order": {"agree": 1, "disagree": 0}, "mean_difference": -0.295, "mean_absolute_difference_as_percent_of_the_mean_size": 5.5, "mean_absolute_difference_in_changes_between_members_as_percent_of_their_mean_size": 3.0}, "rev-vdW-DF2 against r²SCAN+rVV10": {"on_each_member's_sign": {"agree": 2, "disagree": 0}, "on_each_pair's_order": {"agree": 1, "disagree": 0}, "mean_difference": -0.62, "mean_absolute_difference_as_percent_of_the_mean_size": 11.5, "mean_absolute_difference_in_changes_between_members_as_percent_of_their_mean_size": 36.4}, "ωB97M-V against r²SCAN+rVV10": {"on_each_member's_sign": {"agree": 2, "disagree": 0}, "on_each_pair's_order": {"agree": 1, "disagree": 0}, "mean_difference": -0.255, "mean_absolute_difference_as_percent_of_the_mean_size": 4.7, "mean_absolute_difference_in_changes_between_members_as_percent_of_their_mean_size": 3.0}, "RPBE against r²SCAN+rVV10": {"on_each_member's_sign": {"agree": 2, "disagree": 0}, "on_each_pair's_order": {"agree": 1, "disagree": 0}, "mean_difference": -1.56, "mean_absolute_difference_as_percent_of_the_mean_size": 28.8, "mean_absolute_difference_in_changes_between_members_as_percent_of_their_mean_size": 63.6}}}, {"quantity": "the energy of the whole removal from the bulk crystal, in eV", "methods_and_checks": ["A model of a step in thermal atomic layer etching. Materials and reagents are varied systematically, so this pair needn't be a known or workable etch. Each value is the energy of its equation's right side less the left, so a large positive one is a very unfavourable step. What isn't in square brackets is a gas. Each gas is the one written molecule, though some would condense or form dimers, as those of Al and Ga do strongly. Plane-wave PAW DFT, with no zero-point terms. Learned potentials proposed the structures, r²SCAN+rVV10 converged them, and any other method is a single point on those. RPBE has no dispersion term, so can put a state that dispersion binds, as it does a large adsorbed molecule, far too high. This sort missed our check against the temperatures at which chlorosilanes and TiCl₄ begin to etch fluoride powders, which tests only an order. Over 17 cases, the energy of an atom's whole removal from one flat face in r²SCAN+rVV10 put 28 of 38 like pairs (74%) in the measured order, where the mark was 75% and chance gives 50%. Those cases rest on seven slabs, and no other ligand or sort of surface was tested. With two or more ligands on the atom, one search alone can miss a far lower form. "], "members": [{"member": "1", "note": "[Mg's share of the crystal] + Hacnac → MgF(acnac) + HF.", "r²SCAN+rVV10": 3.73, "HSE06-D3(BJ)": 3.56, "rev-vdW-DF2": 3.29, "RPBE": 2.57, "ωB97M-V": 3.54}, {"member": "2", "note": "[Mg's share of the crystal] + 2 Hacnac → Mg(acnac)₂ + 2 HF.", "r²SCAN+rVV10": 3.41, "HSE06-D3(BJ)": 3.22, "rev-vdW-DF2": 3.07, "RPBE": 2.45, "ωB97M-V": 3.22}], "agreement": {"margin": 0.03, "all methods but RPBE": {"on_each_member's_sign": {"agree": 2, "disagree": 0}, "on_each_pair's_order": {"agree": 1, "disagree": 0}}, "all methods": {"on_each_member's_sign": {"agree": 2, "disagree": 0}, "on_each_pair's_order": {"agree": 1, "disagree": 0}}, "HSE06-D3(BJ) against r²SCAN+rVV10": {"on_each_member's_sign": {"agree": 2, "disagree": 0}, "on_each_pair's_order": {"agree": 1, "disagree": 0}, "mean_difference": -0.18, "mean_absolute_difference_as_percent_of_the_mean_size": 5.0, "mean_absolute_difference_in_changes_between_members_as_percent_of_their_mean_size": 6.3}, "rev-vdW-DF2 against r²SCAN+rVV10": {"on_each_member's_sign": {"agree": 2, "disagree": 0}, "on_each_pair's_order": {"agree": 1, "disagree": 0}, "mean_difference": -0.39, "mean_absolute_difference_as_percent_of_the_mean_size": 10.9, "mean_absolute_difference_in_changes_between_members_as_percent_of_their_mean_size": 31.2}, "ωB97M-V against r²SCAN+rVV10": {"on_each_member's_sign": {"agree": 2, "disagree": 0}, "on_each_pair's_order": {"agree": 1, "disagree": 0}, "mean_difference": -0.19, "mean_absolute_difference_as_percent_of_the_mean_size": 5.3, "mean_absolute_difference_in_changes_between_members_as_percent_of_their_mean_size": 0.0}, "RPBE against r²SCAN+rVV10": {"on_each_member's_sign": {"agree": 2, "disagree": 0}, "on_each_pair's_order": {"agree": 1, "disagree": 0}, "mean_difference": -1.06, "mean_absolute_difference_as_percent_of_the_mean_size": 29.7, "mean_absolute_difference_in_changes_between_members_as_percent_of_their_mean_size": 62.5}}}]}